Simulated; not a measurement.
{"formula": "CsBi3S5", "space_group": "Pnma", "property": "effective masses", "method": {"name": "r²SCAN+rVV10 without spin–orbit coupling or phonons, as the bare bands' conductivity masses, averaged over each edge's carriers at 300 K", "program": "The DFT code and BoltzTraP2 26.3.1", "known_error": "Our tests don't cover masses that fail their checks, or that are from a gap under 0.1 eV."}, "notes": ["The remaining notes are on the crystal's structure and ground state.", "Without spin–orbit coupling, the gap in r²SCAN+rVV10 of a compound of Pb, Bi or Po can be far wider than the real one, as it is in PbTe and Bi₂Te₃.", "With spin–orbit coupling a gap in r²SCAN+rVV10 is usually too narrow, so it needn't be nearer the real one than the gap without."], "caution": "Some of these results are doubtful; see the notes after them.", "structure": {"cell": {"a": 12.115, "b": 4.069, "c": 21.077}, "sites": [["Cs", "4c", 0.0036, 0.25, 0.1093], ["Bi", "4c", 0.1291, 0.25, 0.6462], ["Bi", "4c", 0.1463, 0.25, 0.307], ["Bi", "4c", 0.3326, 0.25, 0.9742], ["S", "4c", 0.0114, 0.25, 0.418], ["S", "4c", 0.225, 0.25, 0.8664], ["S", "4c", 0.2487, 0.25, 0.1909], ["S", "4c", 0.2857, 0.25, 0.5266], ["S", "4c", 0.4884, 0.25, 0.7573]], "relaxed_in": "r²SCAN+rVV10", "starting_structure": "a measured one from the Crystallography Open Database"}, "values": {"electron_mass_mₑ": null, "hole_mass_mₑ": null}, "ground_state": {"method": "r²SCAN+rVV10", "program": "dft", "energy_above_hull_meV_per_atom": 0, "magnetic_order": "none"}, "notes_on_the_results": {"notes": ["Carrier masses, by BoltzTraP2 on the DFT code's bands in r²SCAN+rVV10 without spin–orbit coupling, whose gap is 1.71 eV. They are averaged over the carriers in all of a band edge's valleys at 300 K, with one relaxation time. Below, k is in the reciprocal axes of the conventional cell. The figures in these notes are only a guide, and aren't given as values.", "Electrons, whose edge lies at Γ: 0.18 mₑ along b, 1.26 along c and 3.40 along a, with a harmonic mean of 0.46. Their density-of-states mass, with all bands and valleys, is 1.11 mₑ. At the edge's own wavevector, the next band lies 0.07 eV higher. Among the states within 0.1 eV of the edge, that vertical distance falls to zero.", "Holes, whose edge lies at a point near k = (0, 0.32, 0): 1.63 mₑ along c, 2.32 along b and 2.50 along a, with a harmonic mean of 2.08. Their band comes within 0.02 eV of that edge at a point near k = (0.22, 0.2, 0). Their density-of-states mass, with all bands and valleys, is 3.59 mₑ. At the edge's own wavevector, the next band lies 0.10 eV lower. Among the states within 0.1 eV of the edge, that vertical distance falls to zero.", "The interpolation failed our checks on a uniform k-mesh of 60 points, so these masses are from one of 390, with any finer points near the band edges.", "These masses aren't settled, since they fail our usual checks: an interpolated band edge lies 30 meV from the calculated one.", "The remaining notes are on the crystal's structure and ground state.", "The ground state's band edges weren't searched for again with spin–orbit coupling, so its gap with that may be too wide."]}, "run_times": {"this_property": ["r²SCAN+rVV10 single point with band energies, 29 runs (36 atoms, 10 k-points): from 9 s (bands at 2 k-points) to 5.0 min (bands at 320 k-points) on 16 vCPUs, summing to 72 min.", "BoltzTraP2, band interpolation and Boltzmann transport (36 atoms, 13 bands, 604 irreducible k-points): 11 s on 4 vCPUs (AMD EPYC).", "BoltzTraP2, band interpolation and Boltzmann transport, 2 runs (36 atoms, 13 bands): 55 s (1,780 irreducible k-points) and 2.9 min (4,706 irreducible k-points) on 32 vCPUs.", "Together these used 21 vCPU-hours."]}}